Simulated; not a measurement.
{"formula": "In8As7P", "space_group": "F-43m", "property": "thermal expansion", "method": {"name": "the quasi-harmonic approximation to first order (Grüneisen's relation), by finite displacements in r²SCAN+rVV10", "program": "The DFT code for the forces and stresses, with our own scripts for the phonons and their sums", "known_error": "In our test of r²SCAN on 31 insulators without moments, mostly simple and all bonded in three dimensions, the mean coefficient near 300 K was typically 9% from the measured one, and nine in ten were within 20%."}, "notes": ["The phonons are frozen waves at 3 special wavevectors, in supercells of up to 64 atoms, with the crystal pulled and pushed by up to 0.8%.", "The modes and the stiffness are kept as at 0 K, so above 300 K a real crystal's coefficient usually rises further than these do.", "The full quasi-harmonic approximation, which lets the crystal soften as it swells and here, as a simplification, takes each frequency as a straight line in the strain, is no surer than the first order.", "The listed modes are at the volume of 0 K, and their Grüneisen parameters are for pressure from all sides. A single mode's is less sure than a group's, above all at a low frequency.", "Left out are defects, melting and other changes of phase, and any anharmonicity beyond the modes' shift with strain.", "A mean coefficient is over the directions, and at one temperature unless a range is named. The bulk moduli are Reuss's bound. Those at 0 and 300 K are the static lattice's at those temperatures' volumes, so they have only the softening that comes from swelling. The modes are grouped by frequency, and their Grüneisen parameters are weighted by heat capacity. Those, the thermal pressures and any compliances are at the volume of 0 K with zero-point motion, and the mean coefficient is the thermal pressure over three times the modulus there.", "Wavevectors q are in the reciprocal axes of the conventional cell."], "caution": "The crystal's structure or ground state is in some doubt; see the notes after the results.", "structure": {"cell": {"a": 12.114}, "sites": [["In", "16e", 0.1251, 0.1251, 0.1251], ["In", "16e", 0.6228, 0.6228, 0.6228], ["As", "4a", 0, 0, 0], ["As", "24g", 0.5004, 0.25, 0.25], ["P", "4b", 0.5, 0.5, 0.5]], "relaxed_in": "r²SCAN+rVV10", "starting_structure": "an ordered model of a disordered alloy, made by putting other elements into a structure from the Materials Project or the Crystallography Open Database and relaxing it with the learned potential PET-OMat"}, "values": {"mean_linear_expansion_at_300_K_1e-6_per_K": 5.1, "mean_linear_expansion_by_temperature_1e-6_per_K": {"100 K": 2.1, "200 K": 4.4, "300 K": 5.1, "400 K": 5.4, "500 K": 5.5, "700 K": 5.6, "1000 K": 5.7, "1300 K": 5.7}, "mean_linear_expansion_from_300_to_1000_K_1e-6_per_K": 5.5, "fully_quasi_harmonic_expansion_at_300_K_1e-6_per_K": 5.2, "mean_gruneisen_parameter_at_300_K": 0.66, "mean_frequency_by_third_of_the_modes_cm-1": {"lowest": 57, "middle": 168, "highest": 236}, "gruneisen_parameter_by_third_of_the_modes": {"lowest": -0.6, "middle": 1.2, "highest": 1.4}, "part_of_mean_expansion_by_third_of_the_modes_1e-6_per_K": {"lowest": -1.7, "middle": 3.2, "highest": 3.6}, "thermal_pressure_at_300_K_MPa_per_K": 0.92, "zero_point_swelling_percent_of_volume": 0.31, "volume_at_300_K_Å3_per_atom": 27.93, "density_at_300_K_g_per_cm3": 5.48, "static_bulk_modulus_GPa": 61, "bulk_modulus_at_0_K_GPa": 60, "bulk_modulus_at_300_K_GPa": 60, "heat_capacity_at_constant_pressure_at_300_K_J_per_K_mol_atoms": 23.7, "specific_heat_at_300_K_J_per_g_K": 0.257, "calculated_wavevectors": [{"at": "q = (1/2, 0, 0)", "percent_of_zone": 25.0, "modes_as_cm-1_and_gruneisen_parameter": [[33, -0.1], [33, -0.1], [47, -1.4], [47, -1.4], [48, -1.5], [48, -1.5], [54, 1.3], [54, -1.5], [54, -1.5], [58, -0.8], [58, -0.8], [59, -0.5], [60, -0.5], [62, -0.7], [62, -0.7], [66, -0.9], [69, -0.7], [137, 0.9], [140, 0.9], [140, 0.9], [140, 0.9], [148, 1.2], [160, 1.2], [161, 1.1], [194, 1.38], [194, 1.38], [205, 1.48], [206, 1.5], [206, 1.5], [207, 1.42], [212, 1.58], [214, 1.48], [214, 1.42], [214, 1.42], [215, 1.37], [216, 1.53], [216, 1.53], [218, 1.58], [219, 1.54], [219, 1.54], [221, 1.46], [224, 1.43], [225, 1.46], [225, 1.46], [233, 1.3], [300, 1.44], [300, 1.44], [307, 1.41]]}, {"at": "q = (1/2, 1/2, 0)", "percent_of_zone": 50.0, "modes_as_cm-1_and_gruneisen_parameter": [[33, -0.6], [46, -1.3], [46, 0.1], [47, -1.3], [55, -1.4], [55, -0.5], [56, -0.3], [56, -0.8], [57, -1.1], [59, -0.9], [62, -0.6], [65, -0.7], [66, -0.6], [72, -0.2], [72, -0.2], [76, 0.4], [79, 0.5], [122, 1.0], [124, 1.0], [141, 1.1], [141, 1.1], [142, 1.2], [143, 1.1], [155, 1.1], [192, 1.4], [198, 1.42], [200, 1.47], [203, 1.37], [204, 1.45], [210, 1.45], [212, 1.6], [213, 1.43], [214, 1.47], [214, 1.48], [214, 1.48], [215, 1.51], [217, 1.55], [217, 1.54], [219, 1.52], [221, 1.52], [224, 1.35], [225, 1.37], [227, 1.45], [228, 1.47], [231, 1.28], [300, 1.44], [302, 1.44], [307, 1.39]]}, {"at": "W", "percent_of_zone": 25.0, "modes_as_cm-1_and_gruneisen_parameter": [[50, -0.6], [50, -0.6], [51, -0.5], [51, -0.5], [59, -0.6], [59, -0.3], [59, -0.5], [59, -0.5], [60, -0.7], [61, -0.5], [64, -0.3], [64, -0.3], [77, -0.2], [77, -0.2], [78, -0.2], [82, -0.1], [107, 1.1], [110, 1.2], [110, 1.1], [113, 1.2], [141, 1.2], [142, 1.1], [143, 1.1], [143, 1.2], [192, 1.4], [193, 1.39], [197, 1.45], [197, 1.44], [209, 1.47], [211, 1.43], [212, 1.47], [213, 1.58], [213, 1.46], [213, 1.5], [214, 1.51], [215, 1.51], [217, 1.53], [218, 1.5], [221, 1.52], [221, 1.52], [227, 1.32], [229, 1.29], [229, 1.29], [230, 1.45], [230, 1.44], [302, 1.43], [303, 1.44], [308, 1.37]]}]}, "ground_state": {"method": "r²SCAN+rVV10", "program": "dft", "energy_above_hull_meV_per_atom": 2, "magnetic_order": "none"}, "notes_on_the_results": {"notes": ["As a check, a set that samples the zone more coarsely (2 special wavevectors, in supercells of up to 32 atoms) gives a mean coefficient of 5.0 × 10⁻⁶/K and a mean Grüneisen parameter of 0.65. Both sets were chosen by the learned potentials PET-OMAD and PET-MAD, which give 5.5 and 4.5 × 10⁻⁶/K for the mean coefficient, on structures that the potentials relaxed and DFT didn't.", "In the coarser set of wavevectors, the Grüneisen parameters of the groups of modes differ by up to 0.08, and their mean frequencies by up to 3%.", "Modes with a negative Grüneisen parameter, which stiffen as the crystal swells, take 1.8 × 10⁻⁶/K from the mean coefficient, which is 26% of what the rest adds. In the coarser set that share is 27%. They lie at 55 cm⁻¹ on average, with 70% of their kinetic energy on In.", "In DFT the crystal has no imaginary mode at the wavevectors that were calculated for these numbers, near the volume that zero-point motion gives it. The electrons are smeared by 0.25 eV, which can hide an instability that comes from states near the Fermi level. The crystal is stable throughout the zone in the learned potentials PET-OMAD, PET-MAD and PET-OMat, on structures that the potentials relaxed and DFT didn't.", "A separate calculation of its harmonic spectrum, by frozen waves, found no imaginary mode at its own wavevectors.", "The remaining notes are on the crystal's structure and ground state.", "In r²SCAN+rVV10, a gap as narrow as this crystal's is often half the real one, or less."]}, "run_times": {"this_property": ["The learned potential PET-OMAD, relaxation, and quasi-harmonic phonons in supercells (16-atom unit cell): 91 s on 4 vCPUs (AMD EPYC).", "The learned potential PET-MAD, relaxation, and quasi-harmonic phonons in supercells (16-atom unit cell): 72 s on 4 vCPUs (Intel Xeon).", "The learned potential PET-OMat, relaxation, and quasi-harmonic phonons in supercells (16-atom unit cell): 58 s on 4 vCPUs (AMD EPYC).", "r²SCAN+rVV10 single point, 12 runs (16 atoms, 5×5×5 k-mesh): 35 to 40 s each on 4 vCPUs (AMD EPYC), summing to 7.3 min.", "r²SCAN+rVV10 single point, 98 runs: from 33 s (32 atoms, 32 k-points) to 3.1 min (64 atoms, 3×3×3 k-mesh) on 16 vCPUs (AMD EPYC), summing to 2.3 h.", "Together these used 37 vCPU-hours."]}}